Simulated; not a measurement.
{"formula": "Bi2Te", "space_group": "I4_1/amd", "property": "electric field gradients and quadrupole couplings", "method": {"name": "r²SCAN+rVV10", "program": "dft", "known_error": "In our tests on 74 crystals, 83 quadrupole couplings of various elements lay typically 10% from the measured ones, and within 25% four times in five, though small ones can be far off."}, "notes": ["The gradients are for atoms at rest. Vzz is the tensor's principal value of largest size. A coupling is the size of eQVzz/h, for the isotope's tabulated quadrupole moment Q (Stone, IAEA, INDC(NDS)-0833, 2021, and for Bi arXiv:2503.19488). The gradients are calculated with harder PAW data than usual, which can change the gradients at elements other than Bi by about a tenth.", "Spin–orbit coupling is left out, which can move the gradients at and beside Bi and Te. In our tests it moved some heavy elements' by next to nothing, and Bi's in Bi₂Se₃ by over half."], "caution": "Some of these results are doubtful; see the notes after them.", "values": {"sites": {"Bi": {"Vzz_1e21_V_per_m2": 54.3, "asymmetry": 0.2, "Vzz_axis": "towards a neighbouring Te", "isotope": "209Bi", "quadrupole_coupling_size_MHz": 554, "highest_NQR_line_MHz": 92.1}, "Te": {"Vzz_1e21_V_per_m2": 17.3, "asymmetry": 0.0}}}, "structure": {"origin_choice": 2, "cell": {"a": 8.215, "c": 6.18}, "sites": [["Bi", "8c", 0, 0, 0], ["Te", "4b", 0, 0.25, 0.375]], "relaxed_in": "r²SCAN+rVV10", "starting_structure": "a calculated one from the Alexandria database"}, "ground_state": {"method": "r²SCAN+rVV10", "program": "dft", "energy_above_hull_meV_per_atom": 101, "magnetic_order": "none"}, "notes_on_the_results": {"notes": ["By Löwdin's projections, Bi's p orbital along the axis of Vzz holds 0.83 electrons, and the two across it 1.05 each on average. These counts move charge from anions to cations, so they compare only between sites with like neighbours, and to about 0.03 electron. In our tests such counts followed large changes of a gradient, but not always those of about 10%.", "At Te, a coarser mesh of k-points may change the gradient by up to a quarter, or by 0.04 × 10²¹ V/m² where it is small.", "The remaining notes are on the crystal's structure and ground state.", "Another structure of this formula, one built by analogy with a form of Sb₂Te, in space group P-3m1, lies 87 meV per atom below the crystal."]}, "run_times": {"this_property": ["r²SCAN+rVV10 single point with electric field gradients, 2 runs (6 atoms, 800 eV cutoff): 26 s (13×13×13 k-mesh) and 29 s (11×11×11 k-mesh) on 16 vCPUs (AMD EPYC).", "r²SCAN+rVV10 single point (6 atoms, 8×8×8 k-mesh): 21 s on 4 vCPUs (AMD EPYC).", "Together these used 16 vCPU-minutes."]}}